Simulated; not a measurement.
{"formula": "Ba3BN3", "space_group": "P4/mmm", "property": "dielectric response", "method": {"name": "r²SCAN perturbation theory, at 0 K", "program": "dft", "known_error": "In our tests against measurements, in r²SCAN, electronic permittivities of main-group and closed-shell compounds were typically 4% too high (65 crystals)."}, "notes": ["In our tests on crystals that have gaps under 1.5 eV and no Pb or Bi, the electronic permittivity was up to 40% off.", "The indices and the reflectance, at normal incidence, hold well below the gap and above the vibrations, and the polarisability is by Clausius and Mossotti's relation. A single permittivity is a mean over directions, and the single index and the reflectance follow from the mean electronic permittivity. The principal indices are listed lowest first, and the birefringence is their spread.", "Tensors have x along a and y in the plane of a and b, and a Born tensor is that of the atom at its site's listed position, with a row for each direction of the field. An element's sites are numbered in the structure's order.", "The listed frequencies are harmonic, at Γ and transverse, with each degenerate set given once, and a negative one is imaginary. Stability away from Γ wasn't calculated."], "caution": "Some of these results are doubtful; see the notes after them.", "values": {"static_permittivity": null, "electronic_permittivity": 5.66, "ionic_permittivity": null, "refractive_index": 2.38, "principal_refractive_indices": [2.21, 2.21, 2.687], "birefringence": 0.477, "reflectance_below_the_gap": 0.167, "electronic_polarisability_Å3_per_formula_unit": 21.4, "static_permittivity_tensor": null, "electronic_permittivity_tensor": [[4.88, 0, 0], [0, 4.88, 0], [0, 0, 7.22]], "born_charges_e": [{"site": "Ba1", "mean": 2.91, "tensor": [[2.96, 0, 0], [0, 2.96, 0], [0, 0, 2.8]]}, {"site": "Ba2", "mean": 2.66, "tensor": [[2.41, 0, 0], [0, 2.41, 0], [0, 0, 3.17]]}, {"site": "B", "mean": 0.95, "tensor": [[-0.47, 0, 0], [0, -0.47, 0], [0, 0, 3.78]]}, {"site": "N1", "mean": -4.19, "tensor": [[-3.56, 0, 0], [0, -3.56, 0], [0, 0, -5.43]]}, {"site": "N2", "mean": -2.5, "tensor": [[-1.87, 0, 0], [0, -1.87, 0], [0, 0, -3.74]]}], "infrared_active_frequencies_cm-1": [-122, 77, 102, 139, 155, 381, 600, 1665], "permittivity_that_each_adds": null, "other_optical_frequencies_cm-1": [43, 146, 158, 1015], "highest_polar_longitudinal_frequency_cm-1": 1704}, "structure": {"cell": {"a": 4.127, "c": 8.67}, "sites": [["Ba", "1a", 0, 0, 0], ["Ba", "2h", 0.5, 0.5, 0.29], ["B", "1b", 0, 0, 0.5], ["N", "1c", 0.5, 0.5, 0], ["N", "2g", 0, 0, 0.3439]], "relaxed_in": "r²SCAN", "starting_structure": "a calculated one from the Open Quantum Materials Database"}, "ground_state": {"method": "r²SCAN", "program": "dft", "energy_above_hull_meV_per_atom": 8, "magnetic_order": "none"}, "notes_on_the_results": {"notes": ["The least direct gap is only 0.84 eV in r²SCAN, whose gaps are usually too narrow, so the electronic permittivity and the figures that grow with it may be too large. In our tests r²SCAN's ε∞ was 7% above measurement in GaAs, but 29% in Cu₂O, whose band edge has d states.", "The static permittivity is too unsure to count as a result. A vibration at Γ is imaginary, at 122i cm⁻¹, so in r²SCAN the crystal would distort, unless zero-point motion or heat holds it. The ions' response holds only at a minimum. Moving the atoms along the vibration at 122i cm⁻¹ would lower the space group to Amm2 or Pmm2, or further, depending on how its components are combined. From the electrons and the real vibrations alone, the static permittivity would be 12.6 in the plane of a and b and 25.3 along c, with a mean of 16.8. That leaves out a polar vibration that came out imaginary or at zero, so a real crystal's value may be far higher for a field along that vibration's dipole.", "The lowest optical vibration's kinetic energy is 95% N, and the highest one's 72% B and 28% N.", "By site, the lowest vibration's kinetic energy is 95% N1.", "The structure's symmetry forbids piezoelectricity.", "The remaining notes are on the crystal's structure and ground state.", "At its size, the gap in r²SCAN is typically 20 to 40% too narrow, by our tests, and can be under half the real one."]}, "run_times": {"this_property": ["r²SCAN DFPT Γ-point phonons, permittivity and Born charges with their ground state (7 atoms, 144 k-points, 864-point k-mesh for the density and further k-points of its own for the field's response): 27 s on 16 vCPUs (AMD EPYC)."]}}